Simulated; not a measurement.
{"film": "amorphous In–Ga oxide (In:Ga = 1:5)", "defect": "one added O", "series": "Added O atoms in amorphous In–Ga oxide (In:Ga = 1:5), from site to site", "method": "Plane-wave PAW DFT in our DFT code, at the one k-point (¼, ¼, ¼) and at the film's own fixed lattice. r²SCAN found the structures, with the middle of a smooth cutoff at 330 eV in the searches and then at 540 eV. HSE06, DD-PBE0 and HISS are single points at those structures, at 510 eV. DD-PBE0 has 1/ε∞ = 0.298 of exact exchange, by the film's calculated ε∞, and HISS is a double range-separated hybrid. An even number of electrons was relaxed without spin, and then tested for a lower magnetic state in r²SCAN, but in the hybrids only at a peroxide's saddles with a narrow gap. \"HSE06, relaxed\" is no single point, but has each structure converged again in HSE06. At each charge DFT relaxed starting structures about the site. Where a first round of those gave a form of the wanted sort, with an even number of electrons, a learned potential proposed more. The lowest form of that sort was taken, which needn't be the lowest in the cell. Where hops were searched, it then settled, step by step, into any lower minimum that it reaches with its charge kept, either over less than 0.2 eV or, if that minimum is no hop away, by a way no higher than its lowest hop. The film wasn't annealed about it. At −2 the added O is an oxide ion like the rest, and is taken to be the one that is left over when all O are matched to the perfect film's sites by the least movement. At 0 two O are bonded, as a peroxide. The first starts lay within about 3.5 Å of the chosen O, and were followed wherever they relaxed to. The charge −1, which has one hole within 4.2 Å of the added O, was searched from their forms. A single hole counts as trapped if two atoms have at least 0.45 of its spin in r²SCAN, by Hirshfeld's moments. r²SCAN tends to spread a hole, and to distort the film too little about it. It may find none where a hybrid would, and the hybrids' single points may bind one too weakly. That, or a missed form, would make the correlation energy U too low. So a hole was also relaxed in HSE06 directly, with the metals pushed back from one O near the defect, and the spin set there. It began from r²SCAN's lowest minimum, or from the form with no hole, and r²SCAN's starts may include its result. In \"HSE06, relaxed\", levels and comparisons between sites take the lower of the two forms, unless that hole went over 4.2 Å away. Where it's over 0.1 eV the lower, those comparisons leave out the other methods' values that involve this charge, as a film's means always do. They leave out those values in every method where HSE06's hole didn't stay at the defect, and r²SCAN's lies over 0.2 eV above one that spread or went elsewhere. A formation energy has the Fermi level at the same method's conduction edge, counts O from ½O₂ at rest, and has Kumagai and Oba's correction for a charge's images. A level (q/q′) is the Fermi level at which those charges' lowest forms tie. Unless they say otherwise, levels are counted from the same method's conduction edge in the perfect cell, with its atoms at rest, so a positive one is in the band. The valence edge is that cell's highest filled level, and a level under it means that the holes would rather be in the band. Two charges' forms may lie at different places, and what is calculated from both then includes the energy of that move. The edges are from a 2×2×2 mesh through Γ. Electrons that spread over more than a quarter of the atoms are the band's, and give no value. Atoms' charges and spins, lengths and harmonic wavenumbers are r²SCAN's, the last with all but the defect's own atoms held. A free energy adds the ideal gases, those atoms' modes and an O₂'s spin states, less the chosen O's three modes for each O of the film that those atoms include or replace, and no other change in the film's vibrations or edges. To see whether the glass itself had relaxed, each of r²SCAN's forms was undone and relaxed, which can miss a gain. A form one hop away wasn't, and may include one. It's the end of a hop that was recorded, and others may end lower. In, Ga and Zn count as bonded to O, F or N within 2.65, 2.35 and 2.5 Å, and to Cl within 0.35 more. Two anions are bonded within 2.1 Å, or 2.3 with Cl. A metal's count of O leaves out an added O₂. Its bond to O is broken or made if it passes that length by 0.15 Å on both sides. Coordinates are in Å from the middle of the defect's anions, or from the O that has most of a lone hole, as are a form's distances to the chosen site and to other forms. The film's change leaves out any atom that is added or taken out, with its bonds.", "film's_making": "The film is modelled by 8 cubic, periodic and stoichiometric cells of 180 atoms, with no surface and no hydrogen of their own. A learned potential cooled each from a melt, at 10 K/ps from 1,900 to 700 K, at no pressure. r²SCAN relaxed the cells to zero pressure, though a cube keeps a shear stress of about 1 GPa, and aged them: it put a vacancy (neutral, and +2) or a proton at each O, or a hydride beside each metal atom, relaxed, undid that and relaxed again, and kept any form that was over 0.04 eV lower with no O–O or metal–metal bond. A wider search can still find lower ones. A sputtered or ALD film isn't made so, and its structure may differ.", "known_errors": "At 30 sites of ten such defects in three compositions, r²SCAN's search was repeated with up to twice the starts and other random shakes. Of their 55 forms, 51 kept their energy within 0.05 eV. The other four differed by 0.3 to 0.5 eV (20 to 35% of r²SCAN's mean gap), two each way, so a search can miss a lower form. In cells four times as large, relaxed again in r²SCAN at the lower cutoff and with no new search, 55 formation energies moved by 0.13 eV, and 39 levels by 0.12 (root mean squares; both about 9% of that gap). Those of charged added O, of two holes and of two trapped electrons moved by up to 0.5. At the same structures, 16 r²SCAN levels differed in VASP by 0.04 eV, and 47 formation energies by 0.08 (root mean squares; 3 and 6% of that gap). From each method's conduction edge, 27 two-electron levels of added O, and of N, F or Cl in an O's place, lay on average 0.60 eV higher in r²SCAN than in the RPA with G₀W₀'s edge, and 0.42 higher in HSE06 (20 and 14% of G₀W₀'s gap). DD-PBE0's and HISS's differed from the RPA's by 2 and 4% of it (root mean squares).", "lab_check": "No energy or level of this defect in an amorphous film was compared with a measurement, so those and their trends with composition are unchecked. We found no sound measured energy of a peroxide of In, Ga or Zn. In crystals, the enthalpies of making Li₂O₂, SrO₂ and BaO₂ from their metals' oxides and O₂ were compared with measured ones, at 298 K and with r²SCAN's harmonic modes. HSE06's were too high by 0.29 eV for each added O (a root mean square; 49% of their size), which misses our bar of 0.2 eV, DD-PBE0's by 49%, HISS's by 41% and r²SCAN's by 27%. HSE06's changes between metals were off by 17% of the measured changes, within our bar of 50%. HSE06's gap of amorphous InGaZnO₄ is 21% under measured ones, and DD-PBE0's and HISS's are 8 to 9% over.", "cell": {"atoms": "In12 Ga60 O108", "side_Å": 12.96, "film's_density_g/cm³": 5.5}, "site": "cell 5, site 119, an O that was chosen at random, apart from its cell's others", "cell's_gap_eV": {"r²SCAN": 2.15, "HSE06": 3.26, "DD-PBE0": 4.45, "HISS": 4.27, "HSE06, relaxed": 3.32}, "calculated_static_permittivity_in_the_correction": 11.8, "charges": [{"charge": "0", "starting_structures": "45", "it_is": "a peroxide ion", "bonds": ["O–O at 1.458 Å"], "its_anions": [{"atom": "O", "its_metals_(and_how_many_O_each_has)": "Ga at 1.86 Å (5 O), Ga at 2.35 Å (6 O)", "Bader_charge_e": -0.68}, {"atom": "O", "its_metals_(and_how_many_O_each_has)": "Ga at 2.04 Å (5 O), Ga at 2.19 Å (5 O), In at 2.32 Å (6 O)", "Bader_charge_e": -0.73}], "from_the_chosen_site_Å": 2.65, "film's_change": {"furthest_move": "Ga by 1.38 Å", "move_over_0.5_Å": "1 Ga and 1 O", "bonds_broken": "4 Ga–O", "bonds_made": "2 Ga–O"}, "atoms_within_3.5_Å_xyz": "O -0.68 0.17 -0.18; O 0.69 -0.17 0.18; Ga -1.42 -1.21 -1.18; Ga 1.07 -2.08 0.76; Ga 1.69 -0.60 -1.72; O 0.60 -2.15 -1.24; In 1.80 1.83 0.51; Ga -1.50 1.40 1.65; O -0.80 -0.07 2.57; O -0.02 2.50 1.31; O 2.76 0.81 -1.17; O 0.56 -0.19 -3.14; O 2.21 0.67 2.26; O 2.83 -1.64 0.39; O -2.15 -2.52 -0.12; O 1.07 2.93 -1.18; O -3.17 -0.10 -1.05; Ga 0.88 -0.24 3.23; O -2.45 2.32 0.29; In -0.80 3.36 -0.50", "its_own_atoms'_wavenumbers_cm⁻¹": [924, 573, 487, 346, 310, 226], "formation_energy_eV": {"r²SCAN": 0.61, "HSE06": 0.85, "DD-PBE0": 0.85, "HISS": 0.86, "HSE06, relaxed": 0.84}, "to_add_for_a_free_energy_eV": {"against": "0.2 bar of O₂"}}, {"charge": "−1", "starting_structures": "10, of which 5 trapped their charge on other atoms", "its_anions": [{"atom": "O", "its_metals_(and_how_many_O_each_has)": "Ga at 1.86 Å (5 O), Ga at 1.93 Å (5 O)", "Bader_charge_e": -0.92, "spin": 0.61}], "atoms_with_at_least_0.1_of_the_hole's_spin": [{"atom": "O", "its_metals_(and_how_many_O_each_has)": "Ga at 1.86 Å (5 O), Ga at 1.93 Å (5 O)", "Bader_charge_e": -0.92, "spin": 0.61, "is_the_defect's_own_atom": true}, {"atom": "O", "its_metals_(and_how_many_O_each_has)": "Ga at 1.98 Å (5 O), Ga at 2.03 Å (5 O), Ga at 2.07 Å (5 O), In at 2.35 Å (6 O)", "Bader_charge_e": -1.19, "spin": 0.27, "from_the_first_Å": 2.29, "is_the_defect's_own_atom": false}], "from_the_chosen_site_Å": 5.93, "film's_change": {"furthest_move": "O by 1.26 Å", "move_over_0.5_Å": "4 O, 1 Ga and 1 In", "bonds_broken": "1 In–O and 3 Ga–O", "bonds_made": "2 In–O and 3 Ga–O"}, "atoms_within_3.5_Å_xyz": "O 0.00 0.00 0.00; Ga 0.31 -1.76 0.50; Ga 0.61 1.30 1.29; O 0.97 -0.50 2.02; O -1.22 -0.81 -2.07; O -0.87 2.47 1.08; O 2.17 -1.90 0.20; O 0.73 1.79 -2.24; O 1.97 2.33 0.34; O -0.98 -2.38 1.79; In 0.45 -0.06 -3.14; O -0.23 -3.18 -0.59; In -2.61 0.75 -2.14; Ga -1.57 -2.60 -1.73", "formation_energy_eV": {"r²SCAN": -0.3, "HSE06": -0.08, "DD-PBE0": -0.58, "HISS": -0.48, "HSE06, relaxed": -0.1}, "of_which_the_images'_correction_in_r²SCAN_eV": 0.1, "the_hole_as_it_relaxed_in_HSE06_directly,_with_that_method's_lengths_and_spins": {"its_anions": [{"atom": "O", "its_metals_(and_how_many_O_each_has)": "Ga at 1.86 Å (5 O), Ga at 1.93 Å (5 O)", "spin": 0.66}], "atoms_with_at_least_0.1_of_the_hole's_spin": [{"atom": "O", "its_metals_(and_how_many_O_each_has)": "Ga at 1.86 Å (5 O), Ga at 1.93 Å (5 O)", "spin": 0.66, "is_the_defect's_own_atom": true}, {"atom": "O", "its_metals_(and_how_many_O_each_has)": "Ga at 1.98 Å (5 O), Ga at 2.03 Å (5 O), Ga at 2.07 Å (5 O), In at 2.35 Å (6 O)", "spin": 0.27, "from_the_first_Å": 2.25, "is_the_defect's_own_atom": false}], "from_the_chosen_site_Å": 5.9, "from_the_other_charges'_forms_Å": {"0": 4.7, "−2": 2.9}, "film's_change": {"furthest_move": "O by 1.25 Å", "move_over_0.5_Å": "3 O, 1 Ga and 1 In", "bonds_broken": "1 In–O and 4 Ga–O", "bonds_made": "2 In–O and 2 Ga–O"}, "formation_energy_eV": {"HSE06, relaxed": -0.1}}}, {"charge": "−2", "starting_structures": "39", "it_is": "an oxide ion", "its_anions": [{"atom": "O", "its_metals_(and_how_many_O_each_has)": "Ga at 1.84 Å (4 O), In at 2.06 Å (5 O), In at 2.08 Å (5 O)", "Bader_charge_e": -1.28}], "from_the_chosen_site_Å": 7.16, "film's_change": {"furthest_move": "O by 1.33 Å", "move_over_0.5_Å": "4 O, 1 In and 1 Ga", "bonds_broken": "2 In–O and 2 Ga–O", "bonds_made": "3 Ga–O"}, "atoms_within_3.5_Å_xyz": "O 0.00 0.00 0.00; Ga -0.14 -1.75 0.53; In 1.84 0.91 -0.17; In -1.19 1.70 0.11; O 0.39 2.09 -1.53; O 1.58 0.99 1.97; O 0.10 -2.51 -1.12; O -2.53 -0.81 -0.77; O -1.63 -1.90 1.70; O 1.23 -2.19 1.68; O -2.64 0.95 1.41; O 1.08 -0.15 -3.06; Ga -0.14 1.22 -3.02; Ga 1.79 -0.70 2.74; Ga 0.58 -1.87 -2.79; Ga -3.15 -0.92 0.99", "its_own_atoms'_wavenumbers_cm⁻¹": [699, 515, 262], "formation_energy_eV": {"r²SCAN": -1.71, "HSE06": -1.89, "DD-PBE0": -2.91, "HISS": -2.82, "HSE06, relaxed": -1.96}, "of_which_the_images'_correction_in_r²SCAN_eV": 0.4, "to_add_for_a_free_energy_eV": {"against": "0.2 bar of O₂"}}], "between_the_charges'_forms_in_r²SCAN_Å": {"0 and −1": 4.7, "0 and −2": 7.3, "−1 and −2": 2.8}, "levels_from_the_conduction_edge_eV": {"(0/−2)": {"r²SCAN": -1.16, "HSE06": -1.37, "DD-PBE0": -1.88, "HISS": -1.84, "HSE06, relaxed": -1.4}, "(0/−1)": {"r²SCAN": -0.9, "HSE06": -0.92, "DD-PBE0": -1.44, "HISS": -1.35, "HSE06, relaxed": -0.95}, "(−1/−2)": {"r²SCAN": -1.41, "HSE06": -1.81, "DD-PBE0": -2.33, "HISS": -2.33, "HSE06, relaxed": -1.86}}, "those_levels_over_the_valence_edge_eV": {"(0/−2)": {"r²SCAN": 0.99, "HSE06": 1.9, "DD-PBE0": 2.57, "HISS": 2.43, "HSE06, relaxed": 1.92}, "(0/−1)": {"r²SCAN": 1.25, "HSE06": 2.34, "DD-PBE0": 3.02, "HISS": 2.92, "HSE06, relaxed": 2.38}, "(−1/−2)": {"r²SCAN": 0.74, "HSE06": 1.45, "DD-PBE0": 2.12, "HISS": 1.94, "HSE06, relaxed": 1.46}}, "correlation_energy_U,_the_second_electron's_level_less_the_first's_eV": {"r²SCAN": -0.51, "HSE06": -0.89, "DD-PBE0": -0.89, "HISS": -0.99, "HSE06, relaxed": -0.91}, "stablest_of_these_charges_at_the_conduction_edge,_before_any_hop": {"r²SCAN": "−2", "HSE06": "−2", "DD-PBE0": "−2", "HISS": "−2", "HSE06, relaxed": "−2"}, "those_methods_agree_on_it": true, "notes": ["At charge 0, this is the form into which it settled while its hops were searched, 0.27 eV under the first search's lowest in r²SCAN.", "At charge 0, the film doesn't go back once the defect is undone, but in r²SCAN stays 0.10 eV over where it began.", "At charge −1, the film doesn't go back once the defect is undone, but in r²SCAN stays 0.11 eV over where it began.", "At charge −2, the film doesn't go back once the defect is undone, but in r²SCAN stays 0.11 eV over where it began."], "note_on_the_runs": "A run of rough relaxations has up to four, with the time of all and the steps of the longest.", "run_times": ["rough r²SCAN relaxations of a search, in our DFT code, 39 runs (180 to 181 atoms): 131 to 1,728 s each on 4 vCPUs (AMD EPYC, Intel Xeon).", "relaxations with a learned potential, and not DFT, 2 runs (181 atoms): 9 s each on one shared H100.", "r²SCAN relaxation and single point, in our DFT code, 8 runs (180 to 181 atoms): 201 to 800 s each on 8 vCPUs (AMD EPYC, Intel Xeon).", "single points in HSE06, DD-PBE0, HISS, with the search for lower states, in our DFT code, 5 runs (180 to 181 atoms): 40 to 94 s each on one H100.", "HSE06 relaxation and single point, in our DFT code, 6 runs (180 to 181 atoms): 22 to 52 s each on one H100.", "r²SCAN force constants by finite differences, in our DFT code, 4 runs (180 to 181 atoms): 308 to 1,203 s each on 8 vCPUs (AMD EPYC, Intel Xeon).", "the molecule O₂ in each method, in our DFT code (2 atoms): 52 s on one H200.", "rough r²SCAN relaxations of a search, in our DFT code (180 atoms): 43 s on 8 vCPUs (AMD EPYC).", "single points in r²SCAN, HSE06, DD-PBE0, HISS, with the search for lower states, in our DFT code (180 atoms): 133 s on one H100.", "single points in HSE06, with the search for lower states, in our DFT code (180 atoms): 40 s on one H100."]}